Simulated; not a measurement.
{"film": "amorphous In–Ga–Zn oxide (In:Ga:Zn = 2:1:3)", "defect": "two H in an oxygen vacancy", "method": "Plane-wave PAW DFT in VASP 6.6.1, with the potentials In_d, Ga_d_GW, Zn, O and H, at 450 eV, in a periodic amorphous cell of about 72 metal atoms, made self-consistent at the one k-point (¼, ¼, ¼). Each run begins with a rough one in PBEsol, which in a charged cell gives a BRMIX warning, as it starts from neutral atoms. Every run is a single point at a structure that r²SCAN relaxed in our DFT code, in a cell that a learned potential had quenched. A defect's structure is a minimum from a search about one site. It needn't be the lowest there, nor its charge the stable one. The cell has one defect for about 100 O, and a uniform background cancels any charge. Its O are matched to the perfect film's by the least movement, which also names any vacant site, and a distance from the defect is from the nearest of that site and its H. r²SCAN and LAK are meta-GGAs, and HSE06 is a screened hybrid. A quadrupole coupling, as NMR sees it, is C_Q = eQV_zz/h, where V_zz is the largest principal value in size of the electric field gradient at the nucleus, with the atoms at rest and no spin. η is that tensor's asymmetry, from 0 to 1, and near 1 the sign of C_Q means little. Q is 2.85783 for ²H, −25.58 for ¹⁷O, 772 for ¹¹⁵In, 107 for ⁷¹Ga and 122 for ⁶⁷Zn, in mb (Pyykkö, Mol. Phys. 116, 1328, 2018), the last good to 8%. The cores are frozen, so their polarisation is left out. The atoms described are any H, any hydroxyl's O, the nearest metal to any H on metal and, where electrons are trapped, the nearby metal or pair of metals whose spheres gain most s electrons in r²SCAN. Beside an H, those must also match the metals that hold the electrons in our DFT code. If that leaves no O or no metal, the most changed one is added, which is that within 4 Å whose 1s level the defect moves most, up or down. In, Ga and Zn count as bonded to O within 2.65, 2.35 and 2.5 Å, and to H within 2.45, 2.2 and 2.25, and H to O within 1.3.", "film's_making": "The film is modelled by 7 cubic, periodic and stoichiometric cells of 162 atoms, with no surface and no hydrogen of their own. A learned potential cooled each from a melt, at 10 K/ps from 1,900 to 700 K, at no pressure. 3 more of this film's cells were dropped for beginning to crystallise. r²SCAN relaxed the cells to zero pressure, though a cube keeps a shear stress of about 1 GPa, and aged them: it put a vacancy (neutral, and +2) or a proton at each O, or a hydride beside each metal atom, relaxed, undid that and relaxed again, and kept any form that was over 0.04 eV lower with no O–O or metal–metal bond. A wider search can still find lower ones. A sputtered or ALD film isn't made so, and its structure may differ.", "known_errors": "Against PySCF's r²SCAN with all electrons in 11 small molecules, the gradients at In, Ga and Zn were on average 10 to 12% too small with the usual potentials, and 2 to 4% with semicore ones, which free the next s and p shells. With either they were about 4% too small at O, and 3% too large at H. In four cells of amorphous InGaZnO₄, semicore potentials raised In's by 10%, Ga's by 9% and Zn's by 4%. No value here is corrected for that. In five defects' cells with the usual potentials, a cutoff of 600 eV or four k-points moved an element's in r²SCAN by under 1% on average. No larger cell was tried, and no second code has repeated a film.", "lab_check": "Against seven measured couplings of Zn, Ga and O in crystalline oxides and hydroxides, r²SCAN's median miss was 20%, which misses our bar of 15%, LAK's 20% and HSE06's 18%. r²SCAN's were 20 to 26% too small at three Ga, 43% at the one Zn, and up to 17% too large at three O. With semicore potentials, which we tried afterwards, its median miss was 18%. We found none at In or H, or in a film.", "series": "Quadrupole couplings: pairs of H in oxygen vacancies in amorphous In–Ga–Zn oxide (In:Ga:Zn = 2:1:3)", "cell": {"name": "cell 4, site 109", "atoms_with_no_defect": "In24 Ga12 Zn36 O90", "side_Å": 12.63, "film's_density_g/cm³": 6.06}, "charge": "0", "hydrogen_is": "two H on metals", "metals_about_the_vacant_site_in_the_perfect_film": "GaZn3", "atoms_within_4_Å_of_the_defect_or_described_below,_by_their_numbers_in_this_cell,_xyz_in_Å": "the vacant site: 1.90 -0.65 1.08; H 161: 0.00 0.00 0.00; H 162: 2.19 -0.87 1.35; Zn 47: 0.00 -1.58 -0.22; Zn 55: 3.78 -0.85 0.95; Zn 36: 1.98 -1.08 2.99; In 5: 0.31 0.50 -2.11; O 150: -0.63 2.06 1.30; Ga 30: 0.91 2.32 0.40; O 126: 0.86 -1.47 -2.08; O 82: 1.92 1.77 -1.12; O 89: 0.05 -1.14 3.22; O 76: 2.26 -3.02 3.27; O 83: -0.99 2.11 -1.78; O 112: -1.80 -2.14 -0.95; O 91: 4.84 -2.00 2.17; O 113: 2.17 2.27 1.71; O 151: 4.15 -1.33 -0.93; O 135: 4.55 0.93 0.65; Zn 50: 1.71 -3.87 1.61; O 121: 2.55 0.45 4.10; In 6: -2.23 2.29 0.04; O 102: 0.29 -3.40 0.36; O 160: -3.36 0.62 0.32; O 130: 3.19 -3.99 0.26; Zn 56: -3.29 -0.81 -1.09; Ga 29: 1.74 2.02 3.46; In 7: 4.16 1.08 -1.45; Zn 57: 3.69 -3.17 -1.43; Zn 58: 4.08 -3.58 3.46; O 108: -1.05 -0.63 -3.78; Zn 64: 5.06 -3.61 1.03; O 86: -2.39 -2.52 1.95", "nuclei": [{"nucleus": "²H of atom 161", "is": "an H on metal", "neighbours_(and_how_many_O_each_metal_has)": "Zn at 1.59 Å (3 O), In at 2.19 Å (5 O); nearest O at 2.51 and 2.69 Å", "C_Q_MHz": {"r²SCAN": 0.056, "LAK": 0.059, "HSE06": 0.057}, "η": {"r²SCAN": 0.3, "LAK": 0.3, "HSE06": 0.3}}, {"nucleus": "²H of atom 162", "is": "an H on metal", "neighbours_(and_how_many_O_each_metal_has)": "Zn at 1.64 Å (3 O), Zn at 1.68 Å (3 O); nearest O at 2.86 and 2.89 Å", "C_Q_MHz": {"r²SCAN": 0.055, "LAK": 0.056, "HSE06": 0.056}, "η": {"r²SCAN": 0.72, "LAK": 0.72, "HSE06": 0.73}}, {"nucleus": "¹⁷O of atom 150", "is": "the most changed O within 4 Å", "neighbours_(and_how_many_O_each_metal_has)": "Ga at 1.80 Å (4 O), In at 2.05 Å (5 O), Zn at 2.08 Å (5 O)", "from_the_defect_Å": 2.51, "in_the_perfect_film": "Ga at 1.85 Å (4 O), Zn at 2.16 Å (5 O), In at 2.22 Å (5 O), In at 2.35 Å (6 O)", "moved_from_there_Å": 1.83, "in_the_perfect_film_in_r²SCAN": {"C_Q_MHz": 3.06, "η": 0.41}, "C_Q_MHz": {"r²SCAN": 4.25, "LAK": 3.94, "HSE06": 4.49}, "η": {"r²SCAN": 0.7, "LAK": 0.76, "HSE06": 0.65}}, {"nucleus": "⁶⁷Zn of atom 47", "is": "the nearest metal to an H on metal", "neighbours": "O at 1.93, 2.02 and 2.05 Å; H at 1.59 Å; nearest metal In at 2.82 Å", "from_the_defect_Å": 1.59, "in_the_perfect_film": "O at 1.98, 2.01, 2.14, 2.16 and 2.20 Å; nearest metal Ga at 2.88 Å", "moved_from_there_Å": 0.33, "in_the_perfect_film_in_r²SCAN": {"C_Q_MHz": -13.1, "η": 0.89}, "C_Q_MHz": {"r²SCAN": -27.3, "LAK": -27.6, "HSE06": -28.8}, "η": {"r²SCAN": 0.17, "LAK": 0.18, "HSE06": 0.15}}, {"nucleus": "⁶⁷Zn of atom 55", "is": "the nearest metal to an H on metal", "neighbours": "O at 1.96, 1.97 and 1.98 Å; H at 1.64 Å; nearest metal Zn at 2.73 Å", "from_the_defect_Å": 1.64, "in_the_perfect_film": "O at 1.93, 1.97, 1.98 and 1.99 Å; nearest metal Zn at 2.96 Å", "moved_from_there_Å": 0.19, "in_the_perfect_film_in_r²SCAN": {"C_Q_MHz": -9.8, "η": 0.88}, "C_Q_MHz": {"r²SCAN": -10.3, "LAK": -10.5, "HSE06": -11.1}, "η": {"r²SCAN": 0.68, "LAK": 0.69, "HSE06": 0.66}}], "other_atoms_within_4_Å": {"columns": "the atom (and its neighbours), its distance from the defect in Å, C_Q in MHz in the perfect film in r²SCAN, the same here in r²SCAN, LAK and HSE06, and η here in r²SCAN", "rows": ["Zn 36 (3 O and 1 H, was 4 O) 1.68 -7.2 11.8 11.9 12.1 0.14", "In 5 (5 O and 1 H, was 6 O) 2.19 -339 -318 -316 -339 0.84", "Ga 30 (4 O) 2.53 16.9 22.6 22.8 -23.5 0.98", "O 126 (In2Zn2) 2.68 2.17 3.13 2.88 3.30 0.16", "O 82 (In3Ga) 2.84 2.11 -3.19 -3.09 3.31 0.98", "O 89 (GaZn2) 2.86 4.57 4.88 4.43 5.09 0.39", "O 76 (Zn4) 2.89 3.52 2.98 2.87 3.00 0.23", "O 83 (In3) 2.93 5.34 5.20 4.83 5.49 0.41", "O 112 (In2Zn2) 2.95 2.33 2.24 2.14 2.34 0.48", "O 91 (InZn3, was InZn2) 3.00 5.05 4.03 3.81 4.17 0.83", "O 113 (InGa2) 3.00 4.52 5.27 4.86 5.50 0.39", "O 151 (InZn3, was Zn4) 3.04 -3.29 -2.56 -2.42 -2.63 0.26", "O 135 (In2Zn2) 3.05 -2.83 2.80 2.67 2.93 0.48", "Zn 50 (4 O) 3.06 13.4 11.7 11.9 12.2 0.97", "O 121 (InGaZn) 3.07 5.74 5.71 5.29 5.95 0.27", "In 6 (5 O) 3.20 256 -127 -126 -134 0.99", "O 102 (In2Zn2) 3.27 1.56 1.00 0.92 1.11 0.17", "O 160 (In2Zn) 3.43 -3.57 -3.95 -3.70 -4.25 0.48", "O 130 (InZn3) 3.46 -1.24 1.29 1.19 1.34 0.71", "Zn 56 (4 O) 3.56 16.5 18.9 19.4 19.2 0.32", "Ga 29 (4 O) 3.58 5.2 14.3 14.3 14.7 0.35", "In 7 (7 O, was 6 O) 3.81 212 -212 -211 -222 0.59", "Zn 57 (4 O, was 5 O) 3.91 -22.0 24.1 24.5 24.7 0.67", "Zn 58 (4 O) 3.93 28.0 30.7 31.4 31.4 0.31", "O 108 (In2GaZn) 3.97 3.06 2.78 2.71 2.89 0.55", "Zn 64 (4 O, was 5 O) 3.98 17.6 -18.9 -19.2 -19.5 0.65", "O 86 (In3Zn) 3.99 -3.02 -2.85 -2.71 -2.97 0.47"]}, "run_times": ["r²SCAN ground state, with core levels and field gradients, in VASP, 2 runs (162 to 163 atoms): 667 to 672 s each on 16 vCPUs (AMD EPYC, Intel Xeon).", "LAK ground state, with core levels and field gradients, in VASP (163 atoms): 856 s on 16 vCPUs (AMD EPYC).", "HSE06 ground state, with core levels and field gradients, in VASP (163 atoms): 3,535 s on 16 vCPUs (AMD EPYC)."]}